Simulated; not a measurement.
{"formula": "TlAgTe", "space_group": "Pnma", "property": "point defect", "of": {"defect": "Pb on Tl's site"}, "method": {"name": "HSE06 supercell at one k-point, with the atoms held where r²SCAN+rVV10 left them after a search in PBEsol, and corrected for its size", "program": "VASP 6.6.1, with our DFT code for the band gap and the permittivities, and pydefect 0.10.1 for the correction"}, "notes": ["Charges from +1 to −3 were calculated, in a supercell of 48 atoms whose images lie 11.7 Å apart. There, at one mean-value k-point, away from Γ, VASP relaxed 21 defect structures with PBEsol, and then, with r²SCAN+rVV10, the best at each charge that the defect held. A relaxation stops, often at its first step in the second functional, once it is predicted to gain under 4 meV more in the first or 8 meV in the second, and that gain is counted. One that runs out of steps may have up to 50 meV left. The size correction (after Kumagai and Oba) uses a static permittivity of 30 to 44 by axis.", "Only the nearest neighbours are listed, so longer bonds may be left out.", "A shallow level's depth isn't the hybrid's own, since the model takes its mass and permittivity from the study in r²SCAN.", "The remaining notes are on the crystal's structure and ground state.", "r²SCAN+rVV10 puts Cu's and Ag's filled d levels too high, so such a compound's gap is typically 0.6 to 1.1 eV too narrow, and can close.", "With spin–orbit coupling a gap in r²SCAN+rVV10 is usually too narrow, so it needn't be nearer the real one than the gap without."], "caution": "Some of these results are doubtful; see the notes after them.", "structure": {"cell": {"a": 8.696, "b": 4.885, "c": 7.823}, "sites": [["Tl", "4c", 0.0144, 0.25, 0.1761], ["Ag", "4c", 0.335, 0.25, 0.916], ["Te", "4c", 0.1842, 0.25, 0.6013]], "relaxed_in": "r²SCAN+rVV10", "starting_structure": "a measured one from the Crystallography Open Database"}, "values": {"host_band_gap_eV": 1.08, "stable_charges": [1, 0], "transition_levels": [{"charges": "+1/0", "above_valence_band_eV": 1.08, "below_conduction_band_eV": 0.0, "kind": "shallow donor"}]}, "ground_state": {"method": "r²SCAN+rVV10", "program": "our DFT code", "energy_above_hull_meV_per_atom": 0, "magnetic_order": "none"}, "repeats": [{"of": "the study of a defect in HSE06", "report": ["Our DFT code repeated one HSE06 run for each charge that counts, on the structure that was picked from VASP's runs, with its own PAW files. Counting from the valence-band top, it has (+1/0) shallow, under 0.01 eV from the conduction-band bottom by a hydrogen-like model (shallow, under 0.01 eV from the conduction-band bottom by a hydrogen-like model). VASP's values are in brackets. Any hydrogen-like estimate comes from our DFT code's own mass. The gap, the step from the supercell's k-point to the true valence-band top and the permittivity weren't repeated. Our DFT code's orbitals weren't examined, so VASP's runs decide which states count. A shallow level is a hydrogen-like estimate, and the search for a deeper state wasn't repeated.", "VASP finds no acceptor level, and the states that our DFT code repeated give none."], "run_times": {"this_calculation": ["Our DFT code, HSE06 single point, 6 runs (48 atoms, 1 k-point): from 59 s (charged cell) to 2.9 min (spin-polarised) on 16 vCPUs, summing to 9.6 min.", "pydefect, finite-size charge corrections, 4 runs: 2 s each on 4 vCPUs (AMD EPYC), summing to 8 s.", "Our DFT code, r²SCAN+rVV10 single point with band energies (12 atoms, 72 k-points, bands at 26 k-points): 12 s on 16 vCPUs (Intel Xeon).", "Together these used 2.6 vCPU-hours."]}}], "notes_on_the_results": {"notes": ["VASP then ran HSE06 on five of the defect's structures and on the perfect cell, with the atoms held. Those are the states that were stable in r²SCAN or might become so, and the hybrid hasn't tested any other charge. The valence-band top is the perfect cell's highest level, moved by r²SCAN's step from its k-point to the true top, and the gap of 1.1 eV is HSE06's by our DFT code. These values leave out spin–orbit coupling, which narrows the ground state's gap by 0.25 eV.", "As the Fermi level rises through the gap, the defect's charge goes from +1 to 0. (+1/0) is shallow: no deeper state of its electron was found, and a hydrogen-like model with a calculated band mass of 0.27 free-electron masses binds it by under 0.01 eV. No negative state was found to be stable in the gap (though the crossing (+1/−1) lies only 0.11 eV inside the conduction band).", "Counting from the valence-band top, the study from r²SCAN+rVV10's energies, in the same gap, has (+1/0) shallow, under 0.01 eV from the conduction-band bottom by a hydrogen-like model.", "At a charge of +1, it has 6 Ag at 3.23 to 4.15 Å, 6 Te at 3.24 to 3.69 Å and 2 Tl at 3.87 to 3.91 Å, where Tl had 6 Ag at 3.35 to 3.96 Å, 6 Te at 3.46 to 3.64 Å and 2 Tl at 3.69 Å.", "At a charge of −3 at least one starting structure didn't settle, or rearranged the whole cell, and is left out. Spin–orbit coupling is left out, and could move a level in the 6p shell of Pb by half an eV or more, though hardly one in its 6s shell."], "on_the_method": {"known_error": "Twenty donors' levels were 0.13 eV from measured ones on average, but the eight deeper than 0.1 eV were 0.3 off and the worst 1.2."}}, "run_times": {"this_property": ["Our DFT code, r²SCAN single point, 2 runs (12 atoms): 9 s (45 k-points) and 13 s (128 k-points) on 4 vCPUs (Intel Xeon 6975P-C).", "Our DFT code, r²SCAN single point with band energies, 5 runs (12 atoms, 72 k-points): from 12 s (bands at 10 k-points) to 38 s (bands at 87 k-points) on 4 vCPUs, summing to 1.9 min.", "Our DFT code, HSE06 single point with band energies (12 atoms, 54 k-points, bands at 8 k-points): 5.2 min on 16 vCPUs (AMD EPYC).", "Our DFT code, HSE06 single point (12 atoms, 54 k-points): 2.1 min on 16 vCPUs (AMD EPYC).", "Our DFT code, r²SCAN single point with band energies (12 atoms, 72 k-points, bands at 4 k-points): 17 s on 4 vCPUs (AMD EPYC).", "Our DFT code, r²SCAN DFPT Γ-point phonons, permittivity and Born charges with their ground state (12 atoms, 72 k-points, 270-point k-mesh for the density and further k-points of its own for the field's response): 3.3 min on 16 vCPUs (AMD EPYC).", "pydefect, finite-size charge corrections, 28 runs: 2 to 3 s each on 4 vCPUs, summing to 68 s.", "Its runs, timed or not, include those on the perfect crystal, and the semilocal search for the defect's structures."]}}